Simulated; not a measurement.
{"material": "amorphous MgSrO₂ on monolayer WSe₂", "family": "amorphous insulators on monolayer channels", "design": {"channel": "WSe2", "host": "Sr", "guest": "Mg", "share": 0.5, "nitrogen": 0}, "what": "one periodic stack of amorphous MgSrO₂ and monolayer WSe₂, with two interfaces", "formula": "Mg34Sr34W12H8O72Se24", "method": "A stack is periodic, with one perfect trigonal prismatic sheet of 12 formula units between the two faces of a film of the insulator. The film was melted and quenched alone by the learned potential PET-MAD, with every mass set to 25 u, and four hydrogens on each face, which extra anions balance (two H₂O in an oxide). Restraints kept it within 21 Å, the anions apart, and each hydrogen on an anion near its face. That potential, with D3's dispersion, laid the sheet on the film and set the stack's height. Then r²SCAN+rVV10 relaxed its atoms for up to about eight steps at Γ, and r²SCAN at one other k-point lined up the sheet and the film's middle by the potentials at their atoms. The insulator's edges are medians over 6 cells of the glass alone, which PET-MAD quenched and r²SCAN relaxed. They are from PBE0 with 1/ε∞ of exact exchange, in one snapshot of PET-MAD's zero-point and 300 K vibrations. The sheet is cut from the 2H crystal, as r²SCAN+rVV10 relaxes that. Its edges are the free sheet's in HSE06, each moved as spin–orbit coupling moves r²SCAN's. The code is our DFT code, but for the crystal, the spin–orbit shifts and the glass's ε∞, which are VASP's.", "check_against_measurements": {"summary": "This method failed its check, against 20 barriers for holes by photoemission on MoS₂ and WS₂ of one or more layers. A change of insulator was 1.31 eV off (root mean square), where 0.5 was allowed and predicting no change gives 1.28. The values were 1.0 eV off, and the worst, one each of TiO₂ and ZnO, 2.5 eV. Three changes of channel on silica were 0.95 eV off, against 0.57. Six conduction edges by internal photoemission were from 0.4 eV too low to 1.4 eV too high. These figures are from before hydrogen was tethered to the anions in the melt. The channel's gap, which the barrier for electrons subtracts, is unchecked, as are the density, the permittivity and the bonds.", "properties": {}}, "caveats": ["The barriers rest on the dipoles of the film's faces, which the potential and the assumed amount of hydrogen set, and the standard errors leave that out. The potential feels no long-range field, and nothing keeps a film unpolarised. So a stack's barriers are for the film's middle, between faces whose own can differ by 2 eV. An insulator that is grown on a sheet may meet it quite differently, and its screening of the sheet's gap isn't included.", "A stack has a gap if r²SCAN gives it over 0.3 eV at its one k-point. The others are averaged in, and the mean is unsound if they are the majority.", "By our own rule, a cell is partly crystallised if its cations' strongest Bragg peak is over half a perfect crystal's. Glassy ones have 0.15 to 0.4 of it, and some lie between.", "The hybrid's gaps of these glasses can miss those of real films by about 2 eV either way. Silica's is 9.9 eV against a measured 8.9 (Afanas'ev and Stesmans, 2000).", "The quick quench leaves defects in some films, such as molecules of water, or silicon with under four anions."], "this_stack": {"electron_barrier_ev": 2.362, "hole_barrier_ev": 0.795, "r2scan_gap_at_one_k_point_ev": 0.839}, "mean_of_all_stacks": {"electron_barrier_ev": 2.59, "hole_barrier_ev": 0.567, "percent_with_a_gap": 87.5}, "partly_crystallised": false, "strongest_bragg_peak_of_the_cations": 0.213, "closest_pair_across_without_hydrogen": {"atoms": "Se–O", "angstrom": 2.95}, "hydrogens_on_no_anion": 0, "oxygens_with_two_or_more_hydrogens": 0, "quench_ps": 15.0, "structure_from_learned_potential": {"lattice_angstrom": [[11.424, 0.0, 0.0], [-5.712, 9.894, 0.0], [0.0, 0.0, 26.834]], "sites_fractional": [["W", 0.1501, 0.6677, 0.0589], ["Se", 0.815, 0.3344, 0.9966], ["Se", 0.8162, 0.3346, 0.1211], ["W", 0.3132, 0.9995, 0.0589], ["Se", 0.9818, 0.6684, 0.9976], ["Se", 0.9835, 0.6693, 0.1193], ["W", 0.1475, 0.1683, 0.0578], ["Se", 0.8135, 0.8337, 0.997], ["Se", 0.8164, 0.836, 0.1209], ["W", 0.3136, 0.501, 0.0598], ["Se", 0.9799, 0.1671, 0.9961], ["Se", 0.9825, 0.1685, 0.1204], ["W", 0.4811, 0.8344, 0.0595], ["Se", 0.1488, 0.5014, 0.9967], ["Se", 0.1471, 0.5007, 0.1215], ["W", 0.4824, 0.3352, 0.0588], ["Se", 0.1484, 0.0009, 0.996], ["Se", 0.1485, 0.0041, 0.1196], ["W", 0.6485, 0.6685, 0.06], ["Se", 0.3155, 0.3361, 0.9973], ["Se", 0.3144, 0.3332, 0.1207], ["W", 0.8147, 0.0013, 0.0589], ["Se", 0.4813, 0.6671, 0.9988], ["Se", 0.481, 0.6677, 0.1219], ["W", 0.6501, 0.1681, 0.0591], ["Se", 0.3155, 0.8343, 0.9969], ["Se", 0.3146, 0.8345, 0.1212], ["W", 0.8157, 0.5004, 0.0589], ["Se", 0.482, 0.1656, 0.9979], ["Se", 0.481, 0.1666, 0.12], ["W", 0.982, 0.8366, 0.0585], ["Se", 0.6509, 0.5041, 0.9977], ["Se", 0.6495, 0.5007, 0.1208], ["W", 0.9819, 0.3348, 0.0586], ["Se", 0.6477, 0.0, 0.9973], ["Se", 0.6483, 0.0014, 0.121], ["Sr", 0.5469, 0.1794, 0.4375], ["O", 0.2142, 0.7366, 0.5095], ["O", 0.1851, 0.8962, 0.2129], ["Sr", 0.0043, 0.9046, 0.7573], ["Mg", 0.5722, 0.1711, 0.5561], ["O", 0.0007, 0.7133, 0.7093], ["O", 0.5848, 0.5646, 0.8092], ["O", 0.5241, 0.9903, 0.5341], ["O", 0.7949, 0.9593, 0.5126], ["Mg", 0.1657, 0.3126, 0.7878], ["O", 0.1324, 0.175, 0.3768], ["O", 0.8658, 0.4207, 0.7201], ["O", 0.3769, 0.463, 0.3355], ["Mg", 0.1801, 0.0148, 0.2635], ["O", 0.3223, 0.9673, 0.443], ["Sr", 0.8298, 0.3467, 0.3771], ["Mg", 0.3244, 0.4241, 0.5505], ["O", 0.7261, 0.8788, 0.7994], ["O", 0.9948, 0.9668, 0.2837], ["Mg", 0.4308, 0.1041, 0.3151], ["Mg", 0.7428, 0.7794, 0.3588], ["Sr", 0.1591, 0.0264, 0.5905], ["O", 0.4464, 0.7157, 0.7501], ["O", 0.0097, 0.5406, 0.3267], ["Mg", 0.6998, 0.712, 0.6245], ["Sr", 0.281, 0.1798, 0.4579], ["O", 0.4322, 0.2267, 0.3741], ["O", 0.7344, 0.1375, 0.436], ["O", 0.3364, 0.6508, 0.2687], ["Sr", 0.4339, 0.1476, 0.7123], ["O", 0.0043, 0.1381, 0.7675], ["Sr", 0.587, 0.5021, 0.4938], ["Mg", 0.3927, 0.8749, 0.4843], ["O", 0.8309, 0.6805, 0.3411], ["O", 0.0916, 0.9772, 0.4997], ["O", 0.0253, 0.738, 0.4207], ["Sr", 0.7165, 0.4582, 0.854], ["O", 0.1822, 0.8282, 0.612], ["Sr", 0.9643, 0.1657, 0.4275], ["O", 0.8454, 0.6691, 0.5053], ["O", 0.9288, 0.6507, 0.2361], ["Mg", 0.3255, 0.8875, 0.3783], ["Sr", 0.7332, 0.5411, 0.7139], ["O", 0.2229, 0.5139, 0.5473], ["O", 0.8722, 0.6751, 0.8106], ["O", 0.5375, 0.1734, 0.6273], ["O", 0.334, 0.191, 0.2759], ["Mg", 0.6876, 0.8387, 0.4546], ["Sr", 0.249, 0.5544, 0.4633], ["O", 0.7272, 0.4421, 0.4303], ["Mg", 0.0191, 0.7938, 0.8603], ["O", 0.6423, 0.8592, 0.6204], ["Sr", 0.594, 0.4624, 0.3518], ["Sr", 0.5262, 0.8937, 0.2631], ["O", 0.0965, 0.6847, 0.8889], ["Mg", 0.2551, 0.8362, 0.7924], ["O", 0.6893, 0.7249, 0.6999], ["Mg", 0.2762, 0.5809, 0.7774], ["O", 0.3208, 0.683, 0.6305], ["O", 0.719, 0.3688, 0.3004], ["O", 0.2627, 0.6957, 0.385], ["Sr", 0.9314, 0.0658, 0.8532], ["Mg", 0.1675, 0.862, 0.6818], ["O", 0.3248, 0.8976, 0.721], ["Sr", 0.4966, 0.3588, 0.6138], ["Mg", 0.6931, 0.0293, 0.374], ["Sr", 0.4572, 0.6867, 0.3777], ["O", 0.9991, 0.4993, 0.6003], ["O", 0.5811, 0.7426, 0.8835], ["O", 0.4646, 0.3816, 0.7028], ["O", 0.3407, 0.4045, 0.4788], ["Sr", 0.4212, 0.5773, 0.6745], ["O", 0.7308, 0.0865, 0.8651], ["O", 0.5, 0.2629, 0.517], ["O", 0.2121, 0.4366, 0.727], ["Sr", 0.0523, 0.9237, 0.3656], ["O", 0.4453, 0.9263, 0.8189], ["Mg", 0.2992, 0.2611, 0.3378], ["O", 0.5133, 0.9876, 0.3535], ["Mg", 0.483, 0.902, 0.7496], ["Sr", 0.4008, 0.4776, 0.8755], ["O", 0.0192, 0.4357, 0.4325], ["Sr", 0.027, 0.3148, 0.5715], ["O", 0.718, 0.5436, 0.6279], ["O", 0.77, 0.0006, 0.2384], ["Mg", 0.7472, 0.7458, 0.8435], ["Sr", 0.7829, 0.2801, 0.6455], ["Mg", 0.7082, 0.0736, 0.5055], ["O", 0.1733, 0.035, 0.6861], ["Sr", 0.778, 0.9752, 0.7037], ["Sr", 0.5361, 0.3179, 0.2296], ["O", 0.8967, 0.4315, 0.8301], ["O", 0.3097, 0.2855, 0.8136], ["Mg", 0.0825, 0.5315, 0.8487], ["Mg", 0.1407, 0.8407, 0.4761], ["Sr", 0.3784, 0.1258, 0.8454], ["O", 0.6632, 0.6708, 0.4209], ["Mg", 0.7296, 0.2098, 0.2788], ["O", 0.9102, 0.1435, 0.6354], ["O", 0.5971, 0.5399, 0.2532], ["O", 0.5696, 0.2835, 0.7895], ["O", 0.6271, 0.0575, 0.7146], ["O", 0.1661, 0.9287, 0.8187], ["Mg", 0.4678, 0.5871, 0.2767], ["O", 0.2047, 0.4618, 0.8371], ["Sr", 0.7595, 0.2351, 0.781], ["Mg", 0.4722, 0.3854, 0.7752], ["Sr", 0.1717, 0.7235, 0.2698], ["Mg", 0.9038, 0.8602, 0.5205], ["O", 0.5099, 0.5601, 0.5767], ["Mg", 0.1876, 0.6547, 0.5776], ["O", 0.548, 0.1133, 0.2557], ["Mg", 0.9552, 0.5779, 0.7728], ["Mg", 0.9292, 0.0956, 0.2866], ["O", 0.2433, 0.9299, 0.3206], ["Mg", 0.8292, 0.6449, 0.4276], ["O", 0.4971, 0.7838, 0.4638], ["O", 0.2334, 0.2729, 0.5964], ["Mg", 0.8613, 0.5573, 0.2991], ["Mg", 0.6067, 0.7106, 0.7637], ["O", 0.4983, 0.3309, 0.8988], ["O", 0.7985, 0.9425, 0.3961], ["O", 0.8921, 0.8629, 0.5943], ["O", 0.8301, 0.1652, 0.3282], ["Sr", 0.4544, 0.9243, 0.6364], ["Sr", 0.1057, 0.5667, 0.6861], ["Sr", 0.137, 0.2229, 0.682], ["O", 0.7766, 0.2401, 0.5456], ["O", 0.0454, 0.2702, 0.2535], ["Sr", 0.4795, 0.7407, 0.5564], ["Sr", 0.7909, 0.7702, 0.2468], ["Sr", 0.8845, 0.4627, 0.5009], ["Sr", 0.9365, 0.6733, 0.601], ["Mg", 0.5915, 0.9002, 0.8445], ["O", 0.9071, 0.8662, 0.8818], ["Mg", 0.8143, 0.9823, 0.5906], ["O", 0.1472, 0.6416, 0.7847], ["O", 0.6152, 0.7668, 0.3093], ["Sr", 0.1584, 0.4429, 0.3152], ["Mg", 0.0742, 0.6139, 0.3932], ["H", 0.8017, 0.0417, 0.2063], ["H", 0.0915, 0.8333, 0.2008], ["H", 0.0812, 0.2672, 0.2215], ["H", 0.9049, 0.598, 0.2062], ["H", 0.7173, 0.1278, 0.8941], ["H", 0.5011, 0.317, 0.9339], ["H", 0.5942, 0.7618, 0.9186], ["H", 0.1605, 0.7247, 0.9155]]}, "structure_after_r2scan": {"lattice_angstrom": [[11.424, 0.0, 0.0], [-5.712, 9.894, 0.0], [0.0, 0.0, 26.834]], "sites_fractional": [["W", 0.068, 0.6378, 0.0565], ["Se", 0.7325, 0.3039, 0.9947], ["Se", 0.735, 0.3066, 0.1194], ["W", 0.232, 0.9703, 0.0588], ["Se", 0.9011, 0.6393, 0.9941], ["Se", 0.9, 0.6378, 0.1178], ["W", 0.068, 0.1376, 0.0569], ["Se", 0.735, 0.8061, 0.9956], ["Se", 0.7354, 0.8063, 0.1202], ["W", 0.2331, 0.4714, 0.0578], ["Se", 0.901, 0.1382, 0.9947], ["Se", 0.9031, 0.1412, 0.1185], ["W", 0.4013, 0.8052, 0.0583], ["Se", 0.0684, 0.4723, 0.9943], ["Se", 0.0668, 0.4722, 0.1197], ["W", 0.4015, 0.3055, 0.0576], ["Se", 0.0679, 0.9707, 0.9945], ["Se", 0.0659, 0.972, 0.1202], ["W", 0.5675, 0.6402, 0.0586], ["Se", 0.2354, 0.3057, 0.9951], ["Se", 0.234, 0.3043, 0.1197], ["W", 0.7343, 0.9722, 0.0576], ["Se", 0.4001, 0.6387, 0.9961], ["Se", 0.3996, 0.6377, 0.1209], ["W", 0.5673, 0.1377, 0.0582], ["Se", 0.236, 0.8069, 0.9961], ["Se", 0.2329, 0.8027, 0.1201], ["W", 0.7332, 0.4719, 0.0565], ["Se", 0.3982, 0.1347, 0.9968], ["Se", 0.4, 0.1376, 0.1206], ["W", 0.9014, 0.8064, 0.0568], ["Se", 0.5671, 0.4764, 0.9959], ["Se", 0.5683, 0.4728, 0.1197], ["W", 0.9017, 0.3068, 0.0567], ["Se", 0.5672, 0.9715, 0.9956], ["Se", 0.5681, 0.9719, 0.1206], ["Sr", 0.5764, 0.1953, 0.439], ["O", 0.2423, 0.7468, 0.5091], ["O", 0.2041, 0.926, 0.2125], ["Sr", 0.0139, 0.901, 0.7574], ["Mg", 0.5977, 0.1785, 0.557], ["O", 0.0177, 0.7156, 0.7109], ["O", 0.5917, 0.5595, 0.8109], ["O", 0.55, 0.9998, 0.5332], ["O", 0.8228, 0.9713, 0.5122], ["Mg", 0.1737, 0.3083, 0.7899], ["O", 0.1726, 0.1866, 0.3876], ["O", 0.8817, 0.4219, 0.7213], ["O", 0.4097, 0.4844, 0.3343], ["Mg", 0.201, 0.0407, 0.2654], ["O", 0.3493, 0.9815, 0.4435], ["Sr", 0.8589, 0.3602, 0.3758], ["Mg", 0.3447, 0.4339, 0.5517], ["O", 0.7352, 0.8728, 0.8037], ["O", 0.0175, 0.9926, 0.285], ["Mg", 0.4509, 0.1226, 0.3152], ["Mg", 0.7732, 0.7969, 0.3577], ["Sr", 0.1811, 0.0324, 0.5922], ["O", 0.4583, 0.7144, 0.752], ["O", 0.0364, 0.5549, 0.3253], ["Mg", 0.7136, 0.7139, 0.6249], ["Sr", 0.3093, 0.1893, 0.4614], ["O", 0.4698, 0.2473, 0.3743], ["O", 0.7649, 0.1547, 0.4349], ["O", 0.3656, 0.6745, 0.2666], ["Sr", 0.4544, 0.1498, 0.7117], ["O", 0.0102, 0.1348, 0.7695], ["Sr", 0.6145, 0.5137, 0.497], ["Mg", 0.4192, 0.8862, 0.4835], ["O", 0.8575, 0.7002, 0.3339], ["O", 0.1165, 0.9858, 0.5021], ["O", 0.0517, 0.7534, 0.4199], ["Sr", 0.7238, 0.4495, 0.8525], ["O", 0.2016, 0.8328, 0.6132], ["Sr", 0.9945, 0.177, 0.4331], ["O", 0.8747, 0.6779, 0.5084], ["O", 0.9668, 0.6713, 0.2338], ["Mg", 0.3496, 0.9028, 0.3784], ["Sr", 0.7473, 0.5416, 0.7142], ["O", 0.2352, 0.515, 0.5445], ["O", 0.879, 0.6705, 0.8112], ["O", 0.5578, 0.1773, 0.6277], ["O", 0.3551, 0.2152, 0.2787], ["Mg", 0.7155, 0.8517, 0.4539], ["Sr", 0.2773, 0.5634, 0.4613], ["O", 0.7591, 0.457, 0.4302], ["Mg", 0.0207, 0.7836, 0.8625], ["O", 0.6607, 0.8654, 0.6208], ["Sr", 0.6274, 0.484, 0.3575], ["Sr", 0.5588, 0.9148, 0.2647], ["O", 0.0957, 0.6736, 0.8936], ["Mg", 0.2611, 0.8322, 0.7928], ["O", 0.703, 0.7261, 0.7012], ["Mg", 0.2895, 0.5791, 0.7805], ["O", 0.3397, 0.6843, 0.6298], ["O", 0.7399, 0.3944, 0.2979], ["O", 0.2863, 0.7095, 0.3815], ["Sr", 0.9305, 0.0502, 0.8537], ["Mg", 0.1835, 0.8651, 0.6827], ["O", 0.3366, 0.8974, 0.7232], ["Sr", 0.5148, 0.3624, 0.6139], ["Mg", 0.7225, 0.0461, 0.3726], ["Sr", 0.4868, 0.7138, 0.3752], ["O", 0.0184, 0.5042, 0.6023], ["O", 0.5787, 0.7307, 0.8863], ["O", 0.4824, 0.3835, 0.703], ["O", 0.3733, 0.4179, 0.4809], ["Sr", 0.4343, 0.5759, 0.6755], ["O", 0.7367, 0.0788, 0.8674], ["O", 0.5324, 0.2771, 0.5185], ["O", 0.2254, 0.4355, 0.7296], ["Sr", 0.0752, 0.9427, 0.3671], ["O", 0.4498, 0.9193, 0.8219], ["Mg", 0.3299, 0.2824, 0.3435], ["O", 0.5368, 0.9881, 0.3529], ["Mg", 0.4931, 0.9, 0.7522], ["Sr", 0.4097, 0.4665, 0.8765], ["O", 0.0461, 0.4487, 0.4308], ["Sr", 0.0472, 0.3187, 0.5736], ["O", 0.7358, 0.5463, 0.6285], ["O", 0.7897, 0.9997, 0.2299], ["Mg", 0.7493, 0.7345, 0.8468], ["Sr", 0.8046, 0.2889, 0.6452], ["Mg", 0.7336, 0.0837, 0.5047], ["O", 0.189, 0.0375, 0.6879], ["Sr", 0.79, 0.9755, 0.7037], ["Sr", 0.5514, 0.3387, 0.2307], ["O", 0.9069, 0.4266, 0.8316], ["O", 0.3198, 0.2804, 0.8141], ["Mg", 0.0915, 0.5269, 0.8509], ["Mg", 0.1666, 0.8512, 0.4768], ["Sr", 0.3883, 0.1189, 0.8433], ["O", 0.6991, 0.6873, 0.421], ["Mg", 0.7426, 0.234, 0.2774], ["O", 0.927, 0.1461, 0.6373], ["O", 0.6112, 0.5679, 0.2343], ["O", 0.5822, 0.2811, 0.7891], ["O", 0.6367, 0.054, 0.7167], ["O", 0.1696, 0.9204, 0.8221], ["Mg", 0.4969, 0.6084, 0.2738], ["O", 0.2154, 0.4575, 0.8405], ["Sr", 0.7786, 0.2335, 0.7803], ["Mg", 0.4822, 0.3824, 0.7753], ["Sr", 0.2038, 0.753, 0.2714], ["Mg", 0.9287, 0.8687, 0.5224], ["O", 0.53, 0.5687, 0.5788], ["Mg", 0.2068, 0.6595, 0.5772], ["O", 0.5632, 0.1297, 0.255], ["Mg", 0.9677, 0.5759, 0.7741], ["Mg", 0.9427, 0.112, 0.2786], ["O", 0.2672, 0.9523, 0.3221], ["Mg", 0.8596, 0.6592, 0.4329], ["O", 0.5236, 0.7947, 0.4626], ["O", 0.2535, 0.2815, 0.5979], ["Mg", 0.8934, 0.5763, 0.297], ["Mg", 0.6187, 0.7087, 0.7651], ["O", 0.509, 0.3166, 0.8995], ["O", 0.8272, 0.9596, 0.3955], ["O", 0.9112, 0.8691, 0.5956], ["O", 0.8395, 0.175, 0.3207], ["Sr", 0.4723, 0.9266, 0.6378], ["Sr", 0.1247, 0.572, 0.6875], ["Sr", 0.1507, 0.2236, 0.6834], ["O", 0.8025, 0.2476, 0.5459], ["O", 0.0727, 0.2894, 0.2502], ["Sr", 0.4996, 0.7488, 0.5561], ["Sr", 0.8191, 0.7858, 0.2462], ["Sr", 0.9132, 0.4696, 0.5017], ["Sr", 0.9554, 0.6787, 0.6026], ["Mg", 0.5958, 0.8922, 0.8471], ["O", 0.9049, 0.8489, 0.889], ["Mg", 0.8332, 0.9878, 0.5911], ["O", 0.1586, 0.6379, 0.7876], ["O", 0.6459, 0.7806, 0.3074], ["Sr", 0.1918, 0.4693, 0.3111], ["Mg", 0.0991, 0.6271, 0.3926], ["H", 0.813, 0.0429, 0.1978], ["H", 0.1129, 0.8556, 0.205], ["H", 0.1299, 0.2865, 0.2245], ["H", 0.9423, 0.6134, 0.2051], ["H", 0.7227, 0.1309, 0.8923], ["H", 0.5208, 0.2934, 0.9327], ["H", 0.6002, 0.7552, 0.9208], ["H", 0.185, 0.7357, 0.9057]]}, "definitions": "The barrier for holes is the channel's valence edge less the insulator's, and that for electrons is the insulator's conduction edge less the channel's. By our own rule, the glass's valence edge passes over one filled level for every 20 anions, which in oxides usually puts it 0.2 to 0.7 eV under the highest, and with nitrogen can put it further. Its conduction edge passes over up to as many empty levels that are spread over fewer than ten atoms.", "run_times": ["r²SCAN and HSE06 on the channel in our DFT code, 2 runs (3 to 12 atoms): 24 to 45 s each on 16 vCPUs (AMD EPYC, Intel Xeon).", "melt, quench and vibrations of the glass with PET-MAD, 6 runs (116 atoms): 2,060 to 2,735 s each on 4 vCPUs (AMD EPYC).", "r²SCAN relaxation of the glass in our DFT code, 6 runs (116 atoms): 131 to 851 s each on 16 vCPUs (AMD EPYC).", "levels of the glass in our DFT code, once with HSE06 and twice with dielectric-dependent PBE0, 6 runs (116 atoms): 345 to 571 s each on 16 vCPUs (AMD EPYC, Intel Xeon).", "melt and quench of the film with PET-MAD, 16 runs (148 atoms): 2,002 to 3,001 s each on 4 vCPUs (AMD EPYC).", "relaxation of the sheet on the film with PET-MAD and D3, 16 runs (184 atoms): 338 to 1,171 s each on 4 vCPUs (AMD EPYC, Intel Xeon).", "r²SCAN+rVV10 relaxation of the stack in our DFT code, 16 runs (184 atoms): 111 to 440 s each on 16 vCPUs (AMD EPYC, Intel Xeon)."]}